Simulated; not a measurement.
{"material": "amorphous Co₇₆Si₁₃Sc₁₁", "nominal_atomic_percent": {"Co": 76.0, "Sc": 11.0, "Si": 13.0}, "how_its_cells_were_made": "The learned potential PET-OMat-S 1.0 cooled 4 melts of about 100 atoms (starting temperature 1800 to 2100 K) at 20 to 65 K/ps, with its pressure corrected to DFT's, to 45% of their starting temperature, and then to 300 K in a few ps. VASP, in r²SCAN at one k-point, with collinear spin from a ferromagnetic start, then relaxed each glass's atoms and volume at 0 K. So fast a quench leaves more disorder than a real glass has, and the composition may really crystallise or unmix.", "cell": "Number 2 of 4. One cell's values scatter about the glass's.", "atoms_in_the_cell": {"Co": 77, "Sc": 11, "Si": 13}, "structure": {"method": "A learned potential's quench, relaxed in r²SCAN by VASP.", "cubic_cell_side_angstrom": 10.69, "positions_angstrom": {"Co": [[10.26, 2.87, 6.19], [8.74, 8.3, 2.2], [7.23, 0.96, 3.55], [2.86, 7.25, 4.66], [9.41, 1.71, 0.03], [2.63, 10.25, 2.19], [3.15, 3.64, 7.66], [7.1, 10.04, 1.24], [5.95, 9.11, 10.23], [7.93, 5.86, 0.12], [10.4, 0.55, 6.5], [2.36, 10.01, 8.38], [6.69, 7.6, 1.65], [8.97, 2.4, 2.6], [1.11, 2.4, 9.95], [1.49, 1.58, 7.8], [10.32, 7.32, 3.46], [0.99, 5.52, 3.42], [2.65, 1.94, 1.43], [9.16, 1.41, 4.72], [0.04, 0.04, 9.21], [3.33, 0.92, 4.49], [9.06, 0.13, 2.34], [9.51, 9.72, 0.38], [3.88, 3.57, 5.38], [4.39, 9.16, 6.52], [6.69, 9.23, 3.4], [9.83, 2.1, 8.45], [5.86, 10.52, 5.19], [5.17, 7.06, 3.43], [7.2, 1.58, 0.86], [6.45, 3.03, 2.5], [8.07, 0.04, 9.51], [3.92, 7.73, 8.57], [8.82, 6.3, 8.71], [2.31, 7.89, 6.76], [8.01, 8.09, 10.46], [3.48, 4.02, 10.35], [2.05, 3.31, 3.6], [9.7, 4.22, 9.71], [9.8, 8.4, 9.03], [4.62, 5.39, 8.71], [2.47, 6.6, 10.4], [4.55, 0.21, 0.52], [9.79, 5.53, 5.36], [6.92, 4.97, 8.63], [8.98, 7.57, 6.62], [3.5, 1.72, 9.46], [5.01, 0.58, 2.73], [1.09, 9.03, 0.12], [7.36, 5.87, 6.28], [0.71, 3.98, 7.83], [5.68, 2.21, 4.77], [5.93, 3.88, 6.71], [4.66, 4.66, 1.92], [8.84, 4.28, 7.4], [2.4, 4.98, 1.53], [5.97, 1.02, 9.48], [4.87, 2.45, 0.76], [6.92, 5.4, 2.26], [1.69, 5.1, 5.78], [5.61, 4.75, 4.19], [0.17, 6.33, 7.61], [6.44, 8.13, 5.5], [4.16, 2.77, 3.09], [3.36, 5.27, 3.77], [9.19, 5.26, 2.73], [6.47, 10.14, 7.53], [3.42, 8.83, 10.63], [4.13, 9.19, 4.07], [10.52, 3.6, 4.1], [6.17, 4.18, 0.1], [0.3, 9.11, 6.98], [0.43, 0.65, 1.12], [2.41, 5.84, 8.12], [1.5, 9.16, 4.36], [7.68, 2.78, 9.33]], "Sc": [[6.64, 7.7, 8.14], [7.57, 1.6, 6.89], [2.48, 7.54, 2.18], [7.93, 3.84, 4.65], [5.05, 6.61, 0.16], [10.46, 6.74, 0.6], [0.31, 3.51, 1.49], [4.53, 6.2, 6.24], [0.77, 0.99, 3.71], [9.0, 9.46, 4.74], [4.3, 1.29, 6.95]], "Si": [[1.43, 7.97, 8.88], [1.28, 4.75, 9.9], [4.52, 10.03, 8.81], [0.29, 9.26, 2.35], [2.23, 0.26, 10.5], [4.83, 8.98, 1.79], [8.79, 9.8, 7.52], [0.51, 7.31, 5.51], [7.85, 6.81, 4.08], [5.26, 3.14, 8.86], [2.1, 10.44, 6.15], [1.88, 2.59, 5.82], [8.3, 3.76, 0.93]]}}, "density": {"method": "The volume that VASP's r²SCAN gave after the learned potential's quench.", "known_error": "Against 31 measured amorphous metals it was 3% high on average, and its root-mean-square error in a change was 9%.", "g_per_cm3": 7.34}}